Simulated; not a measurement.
{"formula": "Sr3Fe2N4", "space_group": "Pnna", "property": "effective masses", "method": {"name": "r²SCAN without spin–orbit coupling or phonons, as the bare bands' conductivity masses, averaged over each edge's carriers at 300 K", "program": "The DFT code and BoltzTraP2 26.3.1"}, "notes": ["A carrier's mass is the harmonic mean over directions.", "The distance to the next band is the least at one k-point, among the states within 0.1 eV of the edge.", "The masses are averaged over magnetic domains.", "The moments are held in their order, which a real crystal may have lost at 300 K. Another order, even of nearly the same energy, can halve or double a heavy mass.", "The remaining notes are on the crystal's structure and ground state.", "r²SCAN can choose the wrong magnetic order, or give one to a crystal that really has none."], "caution": "Some of these results are doubtful; see the notes after them.", "values": {"electron_mass_mₑ": 14, "electron_masses_by_direction_mₑ": {"along b": 9.7, "along a": 14, "along c": 25}, "electron_density_of_states_mass_mₑ": 12, "effective_density_of_conduction_states_at_300_K_per_cm3": 1e+21, "distance_to_the_next_conduction_band_of_its_spin_eV": 0.0, "hole_mass_mₑ": 2.4, "hole_masses_by_direction_mₑ": {"along b": 1.7, "along c": 2.8, "along a": 3.2}, "hole_density_of_states_mass_mₑ": 3.3, "effective_density_of_valence_states_at_300_K_per_cm3": 1.5e+20, "distance_to_the_next_valence_band_of_its_spin_eV": 0.0}, "structure": {"cell": {"a": 5.958, "b": 9.823, "c": 9.573}, "sites": [["Sr", "4c", 0.25, 0, 0.0985], ["Sr", "8e", 0.1145, 0.1553, 0.4182], ["Fe", "4c", 0.25, 0, 0.7692], ["Fe", "4d", 0.6608, 0.25, 0.25], ["N", "8e", 0.0081, 0.0924, 0.6683], ["N", "8e", 0.1354, 0.647, 0.6222]], "relaxed_in": "r²SCAN", "starting_structure": "a calculated one from the Materials Project"}, "ground_state": {"method": "r²SCAN", "program": "dft", "energy_above_hull_meV_per_atom": 5, "magnetic_order": "antiferromagnetic"}, "notes_on_the_results": {"notes": ["The gap of these bands, 1.32 eV, is well under HSE06's, 2.29, but HSE06 can overstate the gaps of such compounds, so either may be the nearer.", "The magnetic cell is twice as large as the crystal's primitive cell. That folds the bands, so the next band can be the same one, brought from another wavevector.", "The remaining notes are on the crystal's structure and ground state.", "Without a U, the gap in r²SCAN of a compound with moments on an open d shell can be several times too narrow."], "on_the_method": {"known_error": "We have no test on magnets or on bands as narrow as its electrons', whose masses depend strongly on the functional, and whose real carriers often hop as small polarons."}}, "run_times": {"this_property": ["r²SCAN single point with band energies, 10 runs (72 atoms, 32 k-points, spin-polarised): from 44 s (bands at 2 k-points) to 10 min (bands at 160 k-points) on 16 vCPUs (AMD EPYC), summing to 55 min.", "BoltzTraP2, band interpolation and Boltzmann transport (72 atoms, 64 bands, 373 irreducible k-points): 28 s on 4 vCPUs (Intel Xeon).", "Together these used 15 vCPU-hours."]}}